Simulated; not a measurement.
{"formula": "Ti4Co5Ni", "space_group": "P4/mmm", "property": "electric field gradients and quadrupole couplings", "method": {"name": "r²SCAN", "program": "our DFT code", "known_error": "In our tests on 74 crystals, none a known magnet or with a U, 83 quadrupole couplings lay typically 10% from the measured ones, but small ones can be far off, and in four salts with nearly degenerate d orbitals Fe's Mössbauer splittings were mostly 1.6 to 3 times too large."}, "notes": ["The gradients are for atoms at rest. Vzz is the tensor's principal value of largest size. A coupling is the size of eQVzz/h, for the isotope's tabulated quadrupole moment Q (Stone, IAEA, INDC(NDS)-0833, 2021). A site's number counts its element's sites in the structure's order.", "The gradient at Ni is less sure than the known error says. In our repeats of gradients over 0.3 × 10²¹ V/m² that passed our other checks, our DFT code's and VASP's sizes differed by over a quarter at 17 of 48 sites of Ni and 12 of 44 of Ir, against 4% of all others.", "The remaining notes are on the crystal's structure and ground state.", "r²SCAN puts the magnetic metals Cr, Fe and Co too low in energy beside many of their compounds, so one that has been made can seem unstable, most of all where that element is among its competing phases.", "r²SCAN can give a metal moments that are too large, or that the real one lacks, and can choose the wrong order."], "caution": "Some of these results are doubtful; see the notes after them.", "values": {"sites": {"Ti1": {"Vzz_1e21_V_per_m2": 0.17, "asymmetry": 0.0, "isotope": "49Ti", "quadrupole_coupling_size_MHz": 1.04, "highest_NQR_line_MHz": 0.224}, "Ti2": {"Vzz_1e21_V_per_m2": 1.67, "asymmetry": 0.0, "isotope": "49Ti", "quadrupole_coupling_size_MHz": 9.95, "highest_NQR_line_MHz": 2.13}, "Co1": {"Vzz_1e21_V_per_m2": -0.08, "asymmetry": 0.0, "Vzz_axis": "along c", "isotope": "59Co", "quadrupole_coupling_size_MHz": 0.779, "highest_NQR_line_MHz": 0.167}, "Co2": {"Vzz_1e21_V_per_m2": -1.7, "asymmetry": 0.0, "Vzz_axis": "along c", "isotope": "59Co", "quadrupole_coupling_size_MHz": 17.3, "highest_NQR_line_MHz": 3.7}, "Co3": {"Vzz_1e21_V_per_m2": -0.68, "asymmetry": 0.0, "Vzz_axis": "along c (towards a neighbouring Co)", "isotope": "59Co", "quadrupole_coupling_size_MHz": 6.93, "highest_NQR_line_MHz": 1.49}, "Ni": {"Vzz_1e21_V_per_m2": -5.33, "asymmetry": 0.0, "isotope": "61Ni", "quadrupole_coupling_size_MHz": 20.9, "highest_NQR_line_MHz": 10.4}}}, "structure": {"cell": {"a": 2.989, "c": 14.341}, "sites": [["Ti", "2g", 0, 0, 0.1046], ["Ti", "2g", 0, 0, 0.314], ["Co", "1c", 0.5, 0.5, 0], ["Co", "2h", 0.5, 0.5, 0.2081], ["Co", "2h", 0.5, 0.5, 0.4095], ["Ni", "1b", 0, 0, 0.5]], "relaxed_in": "r²SCAN", "starting_structure": "a calculated one from the Materials Project"}, "ground_state": {"method": "r²SCAN", "program": "our DFT code", "energy_above_hull_meV_per_atom": 61, "magnetic_order": "ferrimagnetic", "kind_of_order_is_decided_in_this_method": false}, "notes_on_the_results": {"notes": ["At Co1, a coarser mesh of k-points changes the gradient by 17%.", "By Löwdin's projections, Co1's d orbitals hold 7.78 electrons, and dxy + dx²−y² − (dxz + dyz)/2 − dz² is −0.01, with z along the axis of Vzz; Co2's d orbitals hold 7.80 electrons, and dxy + dx²−y² − (dxz + dyz)/2 − dz² is 0.00, with z along the axis of Vzz; Co3's d orbitals hold 7.77 electrons, and dxy + dx²−y² − (dxz + dyz)/2 − dz² is −0.01, with z along the axis of Vzz. These counts move charge from anions to cations, so they compare only between sites with like neighbours, and to about 0.03 electron. A positive imbalance makes Vzz more positive, but uneven p orbitals, which aren't counted, often outweigh it.", "At Ti1, Ti2 and Ni, a coarser mesh of k-points may change the gradient by up to a quarter, or by 0.04 × 10²¹ V/m² where it is small.", "The gradients are those of the magnetic state, whose order, uneven filling of the orbitals or slight distortion can give a site a gradient or an asymmetry that the structure's symmetry forbids. Where it makes a site's atoms differ, the largest is given. Vzz runs from −1.70 to −0.59 at Co2, from −0.05 to +0.17 at Ti1 and from +0.53 to +1.67 at Ti2. An NQR line leaves out the hyperfine field of that order, which would split it.", "The remaining notes are on the crystal's structure and ground state.", "The magnetic order is undecided, since the lowest states are too close to rank with confidence.", "In its magnetic order, a distortion shifts atoms by up to 0.03 Å, which is averaged out in the structure that is given."]}, "run_times": {"this_property": ["Our DFT code, r²SCAN single point with electric field gradients, 2 runs (10 atoms, spin-polarised): 85 s (1,350 k-points) and 2.5 min (2,888 k-points) on 16 vCPUs (AMD EPYC).", "Our DFT code, r²SCAN single point (10 atoms, 676 k-points, spin-polarised): 2.5 min on 4 vCPUs (AMD EPYC).", "Together these used 72 vCPU-minutes."]}}